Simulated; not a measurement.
{"material": "NiAl(110) on ZrO₂(−111) (baddeleyite structure)", "family": "metal films on oxides and halides", "design": {"metal": "NiAl(110)", "substrate": "ZrO2(-111)"}, "interface": "NiAl(110) on ZrO₂(−111) (baddeleyite structure)", "metal_structure": "caesium chloride", "model": "A clean film on a clean face, at 0 K. It is strained to a common cell with at least six of its atoms to a layer, and never to a smaller one or a multiple of that, even where the two lattices match, so it usually meets the face at many different sites. The work of adhesion is the work to part them, or twice the metal's surface energy if that is less. The contact angle follows from it by the Young–Dupré equation.", "method": "r²SCAN+rVV10 with PAW at 450 eV, in the DFT code. The learned potential PET-MAD searched for the face's reconstruction and the film's placing, and DFT relaxed the lowest that it found, with the ceramic's lower half held and the film's outer layers rigid. There is no dipole correction. Each material's crystal and surface energy, and an insulator's band edges, were calculated once beforehand, and aren't among this design's timed runs.", "check_against_measurements": {"summary": "The work of adhesion was compared with published wetting, mostly read at second hand (Harding 1970, Ogino 1973, Li 1992, Gladkikh 2015, and others). Nearly all is of liquid drops, whose works were divided by 0.78, the median ratio of the liquids' measured tensions to the calculated surface energies. On 46 pairs, changes were 0.73 J/m² off, against 0.84 for predicting none, but changes of substrate alone were no better than predicting none, and Fe, Co and Ni on silica came out about 1 J/m² too low. So the least change is supported only for a change of metal. A single contact angle, fitted to all pairs, does better, at 0.60. Pairs that reacted in the laboratory were left out, though some are allowed here, such as Ti on MgO. The angle was not scored, and the height and the barrier are unchecked. Three pairs that were found later, on Y₂O₃ and BaTiO₃, were missed by 0.4 to 0.6 J/m², and leave those figures nearly as they are. Only 16 of the listed crystals were compared, so the rest are unchecked, as are films of Sb, Bi and compounds.", "properties": {"work of adhesion": {"bar": "missed, with an error in a change of 0.73 J/m² where at most 0.45 was allowed, and 73% of signs right where 80% were needed", "least_change_taken_as_resolved": "0.8 J/m²"}}, "failed": {"a work of adhesion's change between two substrates": "an error in a change of 0.68 J/m², against a bar of 0.45 and 0.60 for predicting no change"}}, "warnings": ["The film is perfectly ordered, and none of its elements is let gather at a face. Its contact angle is only formal."], "work_of_adhesion_J_per_m2": 1.02, "work_to_part_J_per_m2": 1.02, "work_to_part_before_sides_relax_J_per_m2": 1.76, "work_to_part_by_PET_MAD_J_per_m2": 0.66, "given_back_as_sides_relax_J_per_m2": {"film": 0.15, "ceramic": 0.59}, "contact_angle_degrees": 119, "metal_surface_energy_J_per_m2": 2.0, "ceramic_surface_energy_mean_of_both_faces_J_per_m2": 1.38, "first_layer_above_highest_ceramic_atom_angstrom": 1.6, "first_layer_to_nearest_ceramic_atom": {"Al–O": {"least_angstrom": 1.83, "mean_angstrom": 2.49, "film_atoms": 11, "film_atoms_near_the_least": 5, "near_means_within_angstrom": 0.35}, "Al–Zr": {"least_angstrom": 2.91, "mean_angstrom": 3.23, "film_atoms": 11, "film_atoms_near_the_least": 6, "near_means_within_angstrom": 0.35}, "Ni–O": {"least_angstrom": 2.07, "mean_angstrom": 2.74, "film_atoms": 11, "film_atoms_near_the_least": 3, "near_means_within_angstrom": 0.35}, "Ni–Zr": {"least_angstrom": 2.76, "mean_angstrom": 3.23, "film_atoms": 11, "film_atoms_near_the_least": 3, "near_means_within_angstrom": 0.35}}, "in_the_top_angstrom_of_a_cell_of_the_bare_face": "4 O and 1 Zr", "area_angstrom2": 133.0, "film_principal_strains": [0.0555, -0.0075], "angle_as_laid_between_film_shortest_in_plane_bond_and_face_shortest_repeat_degrees": 44.7, "k_mesh": [3, 3, 1], "electron_barrier_with_HSE06_edges_eV": 1.46, "ceramic_HSE06_gap_on_its_mesh_eV": 5.23, "barrier_range_over_the_middle_atoms_eV": 0.84, "barrier_definition": "The bulk's HSE06 conduction edge, lined up on the electrostatic potential at the slab's middle atoms, less the slab's r²SCAN+rVV10 Fermi level. The range is the span of those atoms' line-ups. That span is between single sites of a thin, relaxed slab, and isn't the mean's error. In 173 test designs the innermost atoms alone moved the mean by at most about 0.25 eV.", "bulk_HSE06_and_r2SCAN_edges_seconds_on_16_CPUs": 103, "crystals": ["ZrO₂ is indexed in P21/c, with a = 5.131 Å, b = 5.232 Å, c = 5.290 Å, β = 99.2°, as DFT relaxed it.", "NiAl is indexed in Pm-3m, with a = 2.857 Å, as DFT relaxed it. It started from the Crystallography Open Database's entry 9008802, which PET-MAD relaxed first."], "structure_relaxed_by_PET_MAD": {"cell_angstrom": [[10.009, 6.566, 0.0], [-10.254, 6.566, 0.0], [0.0, 0.0, 27.558]], "elements": ["O", "O", "O", "O", "O", "O", "O", "O", "O", "Zr", "Zr", "Zr", "O", "O", "O", "Zr", "Zr", "Zr", "Zr", "Zr", "Zr", "O", "O", "O", "Zr", "Zr", "Zr", "O", "O", "O", "O", "O", "O", "O", "O", "O", "O", "O", "O", "O", "O", "O", "O", "O", "O", "Zr", "Zr", "Zr", "O", "O", "O", "Zr", "Zr", "Zr", "Zr", "Zr", "Zr", "O", "O", "O", "Zr", "Zr", "Zr", "O", "O", "O", "O", "O", "O", "O", "O", "O", "O", "O", "O", "O", "O", "O", "O", "O", "O", "Zr", "Zr", "Zr", "O", "O", "O", "Zr", "Zr", "Zr", "Zr", "Zr", "Zr", "O", "O", "O", "Zr", "Zr", "Zr", "O", "O", "O", "O", "O", "O", "O", "O", "O", "Al", "Al", "Al", "Al", "Al", "Al", "Al", "Al", "Al", "Al", "Al", "Ni", "Ni", "Ni", "Ni", "Ni", "Ni", "Ni", "Ni", "Ni", "Ni", "Ni", "Al", "Al", "Al", "Al", "Al", "Al", "Al", "Al", "Al", "Al", "Al", "Ni", "Ni", "Ni", "Ni", "Ni", "Ni", "Ni", "Ni", "Ni", "Ni", "Ni", "Al", "Al", "Al", "Al", "Al", "Al", "Al", "Al", "Al", "Al", "Al", "Ni", "Ni", "Ni", "Ni", "Ni", "Ni", "Ni", "Ni", "Ni", "Ni", "Ni", "Al", "Al", "Al", "Al", "Al", "Al", "Al", "Al", "Al", "Al", "Al", "Ni", "Ni", "Ni", "Ni", "Ni", "Ni", "Ni", "Ni", "Ni", "Ni", "Ni"], "positions_angstrom": [[-1.772, 8.137, 5.5], [1.728, 1.572, 5.5], [4.982, 8.137, 5.5], [1.202, 9.013, 5.938], [-5.552, 9.013, 5.938], [-2.052, 2.448, 5.938], [-0.276, 12.367, 6.017], [3.224, 5.801, 6.017], [-3.531, 5.801, 6.017], [3.211, 8.064, 6.373], [-3.543, 8.064, 6.373], [-0.044, 1.498, 6.373], [3.368, 10.199, 6.358], [-3.386, 10.199, 6.358], [0.113, 3.634, 6.358], [1.355, 10.973, 6.643], [4.855, 4.407, 6.643], [-1.899, 4.407, 6.643], [-5.319, 5.115, 6.913], [-2.064, 11.681, 6.913], [1.436, 5.115, 6.913], [-7.284, 6.0, 6.698], [6.225, 6.0, 6.698], [-0.53, 6.0, 6.698], [-0.401, 8.067, 6.938], [-7.156, 8.067, 6.938], [6.354, 8.067, 6.938], [-0.604, 10.236, 7.44], [2.896, 3.671, 7.44], [-3.859, 3.671, 7.44], [1.6, 7.091, 7.634], [-5.155, 7.091, 7.634], [8.354, 7.091, 7.634], [-2.37, 8.015, 7.989], [1.13, 1.45, 7.989], [4.385, 8.015, 7.989], [1.602, 10.656, 8.623], [5.102, 4.09, 8.623], [-1.653, 4.09, 8.623], [-5.605, 4.805, 9.0], [-2.35, 11.371, 9.0], [1.15, 4.805, 9.0], [-0.13, 8.273, 9.226], [-6.884, 8.273, 9.226], [6.625, 8.273, 9.226], [-0.375, 10.483, 9.546], [3.125, 3.917, 9.546], [-3.63, 3.917, 9.546], [-0.157, 12.528, 9.634], [3.343, 5.962, 9.634], [-3.412, 5.962, 9.634], [1.375, 6.855, 9.808], [-5.38, 6.855, 9.808], [8.13, 6.855, 9.808], [-2.111, 7.52, 9.969], [1.389, 0.954, 9.969], [4.644, 7.52, 9.969], [2.687, 8.414, 10.161], [-4.076, 8.41, 10.148], [-0.568, 1.851, 10.14], [2.896, 10.449, 10.229], [-3.866, 10.441, 10.239], [-0.352, 3.873, 10.219], [-7.368, 6.112, 10.595], [6.195, 6.107, 10.586], [-0.602, 6.086, 10.548], [-1.883, 9.547, 10.808], [1.628, 2.986, 10.808], [4.876, 9.532, 10.801], [0.96, 10.323, 11.118], [4.459, 3.771, 11.152], [-2.309, 3.756, 11.123], [-5.185, 6.431, 11.854], [8.379, 6.514, 11.912], [1.572, 6.407, 11.841], [-2.36, 7.238, 12.178], [-9.118, 7.309, 12.256], [4.434, 7.212, 12.184], [3.165, 10.728, 12.371], [-3.6, 10.717, 12.378], [-0.128, 4.114, 12.37], [-7.146, 6.366, 12.728], [6.449, 6.346, 12.715], [-0.4, 6.326, 12.677], [-0.226, 8.368, 12.899], [-6.947, 8.405, 12.934], [6.538, 8.378, 13.009], [-2.162, 9.266, 12.987], [1.368, 2.774, 12.998], [4.56, 9.248, 12.94], [1.164, 9.916, 13.083], [4.697, 3.383, 13.162], [-2.132, 3.407, 13.104], [-0.821, 10.841, 13.249], [2.701, 4.298, 13.228], [-4.13, 4.258, 13.199], [-3.867, 6.298, 13.388], [9.716, 6.304, 13.525], [2.898, 6.362, 13.391], [2.611, 8.485, 13.496], [-4.078, 8.532, 13.634], [-0.672, 2.013, 13.836], [1.409, 11.898, 13.817], [4.962, 5.399, 13.937], [-1.904, 5.355, 13.853], [-5.756, 6.436, 14.473], [7.695, 5.976, 14.44], [0.824, 6.191, 14.372], [5.012, 18.404, 15.796], [2.393, 19.036, 16.248], [1.524, 14.829, 16.057], [-0.3, 19.682, 15.942], [-1.121, 15.4, 15.734], [-2.382, 24.42, 15.807], [-3.081, 20.264, 16.126], [-4.053, 16.022, 16.005], [-5.977, 20.816, 15.865], [3.262, 23.205, 16.105], [0.383, 23.822, 16.1], [6.961, 20.278, 16.081], [4.114, 20.859, 16.048], [3.344, 16.557, 16.087], [1.427, 21.576, 16.084], [0.65, 17.166, 16.116], [-0.252, 13.048, 16.244], [-1.406, 22.035, 16.025], [-2.229, 17.809, 15.887], [-4.144, 22.58, 15.963], [-4.924, 18.456, 16.065], [-7.844, 18.97, 16.143], [5.557, 20.526, 17.996], [2.789, 21.132, 18.05], [1.956, 16.894, 18.059], [0.018, 21.73, 18.013], [-0.84, 17.512, 17.954], [8.293, 19.912, 18.057], [-2.766, 22.317, 18.007], [-3.566, 18.108, 17.982], [4.749, 16.323, 17.995], [-6.356, 18.72, 18.022], [-9.117, 19.313, 18.096], [6.512, 18.135, 17.902], [3.833, 18.696, 18.073], [-7.314, 21.078, 18.016], [0.943, 19.309, 18.042], [0.104, 15.114, 18.043], [-1.015, 24.132, 18.038], [-1.748, 19.9, 18.05], [-2.592, 15.702, 17.946], [-4.586, 20.528, 17.994], [-5.37, 16.346, 18.085], [1.835, 23.522, 18.07], [5.149, 18.415, 20.038], [2.375, 19.012, 20.038], [1.532, 14.834, 20.038], [-0.4, 19.609, 20.038], [-1.243, 15.431, 20.038], [-2.331, 24.384, 20.038], [-3.174, 20.206, 20.038], [-4.017, 16.028, 20.038], [-5.948, 20.802, 20.038], [3.218, 23.19, 20.038], [0.444, 23.787, 20.038], [6.958, 20.206, 20.038], [4.184, 20.803, 20.038], [3.34, 16.624, 20.038], [1.409, 21.4, 20.038], [0.566, 17.221, 20.038], [-0.277, 13.043, 20.038], [-1.365, 21.996, 20.038], [-2.208, 17.818, 20.038], [-4.14, 22.593, 20.038], [-4.983, 18.415, 20.038], [-7.757, 19.012, 20.038], [5.571, 20.504, 22.058], [2.796, 21.101, 22.058], [1.953, 16.923, 22.058], [0.022, 21.698, 22.058], [-0.821, 17.52, 22.058], [8.345, 19.907, 22.058], [-2.752, 22.295, 22.058], [-3.596, 18.117, 22.058], [4.728, 16.326, 22.058], [-6.37, 18.714, 22.058], [-9.144, 19.31, 22.058], [6.536, 18.117, 22.058], [3.762, 18.714, 22.058], [-7.336, 21.101, 22.058], [0.988, 19.31, 22.058], [0.145, 15.132, 22.058], [-0.944, 24.085, 22.058], [-1.787, 19.907, 22.058], [-2.63, 15.729, 22.058], [-4.561, 20.504, 22.058], [-5.404, 16.326, 22.058], [1.831, 23.488, 22.058]]}, "structure_relaxed_by_DFT": {"cell_angstrom": [[10.009, 6.566, 0.0], [-10.254, 6.566, 0.0], [0.0, 0.0, 27.558]], "elements": ["O", "O", "O", "O", "O", "O", "O", "O", "O", "Zr", "Zr", "Zr", "O", "O", "O", "Zr", "Zr", "Zr", "Zr", "Zr", "Zr", "O", "O", "O", "Zr", "Zr", "Zr", "O", "O", "O", "O", "O", "O", "O", "O", "O", "O", "O", "O", "O", "O", "O", "O", "O", "O", "Zr", "Zr", "Zr", "O", "O", "O", "Zr", "Zr", "Zr", "Zr", "Zr", "Zr", "O", "O", "O", "Zr", "Zr", "Zr", "O", "O", "O", "O", "O", "O", "O", "O", "O", "O", "O", "O", "O", "O", "O", "O", "O", "O", "Zr", "Zr", "Zr", "O", "O", "O", "Zr", "Zr", "Zr", "Zr", "Zr", "Zr", "O", "O", "O", "Zr", "Zr", "Zr", "O", "O", "O", "O", "O", "O", "O", "O", "O", "Al", "Al", "Al", "Al", "Al", "Al", "Al", "Al", "Al", "Al", "Al", "Ni", "Ni", "Ni", "Ni", "Ni", "Ni", "Ni", "Ni", "Ni", "Ni", "Ni", "Al", "Al", "Al", "Al", "Al", "Al", "Al", "Al", "Al", "Al", "Al", "Ni", "Ni", "Ni", "Ni", "Ni", "Ni", "Ni", "Ni", "Ni", "Ni", "Ni", "Al", "Al", "Al", "Al", "Al", "Al", "Al", "Al", "Al", "Al", "Al", "Ni", "Ni", "Ni", "Ni", "Ni", "Ni", "Ni", "Ni", "Ni", "Ni", "Ni", "Al", "Al", "Al", "Al", "Al", "Al", "Al", "Al", "Al", "Al", "Al", "Ni", "Ni", "Ni", "Ni", "Ni", "Ni", "Ni", "Ni", "Ni", "Ni", "Ni"], "positions_angstrom": [[-1.772, 8.137, 5.5], [1.728, 1.572, 5.5], [4.982, 8.137, 5.5], [1.202, 9.013, 5.938], [-5.552, 9.013, 5.938], [-2.052, 2.448, 5.938], [-0.276, 12.367, 6.017], [3.224, 5.801, 6.017], [-3.531, 5.801, 6.017], [3.211, 8.064, 6.373], [-3.543, 8.064, 6.373], [-0.044, 1.498, 6.373], [3.368, 10.199, 6.358], [-3.386, 10.199, 6.358], [0.113, 3.634, 6.358], [1.355, 10.973, 6.643], [4.855, 4.407, 6.643], [-1.899, 4.407, 6.643], [-5.319, 5.115, 6.913], [-2.064, 11.681, 6.913], [1.436, 5.115, 6.913], [-7.284, 6.0, 6.698], [6.225, 6.0, 6.698], [-0.53, 6.0, 6.698], [-0.401, 8.067, 6.938], [-7.156, 8.067, 6.938], [6.354, 8.067, 6.938], [-0.604, 10.236, 7.44], [2.896, 3.671, 7.44], [-3.859, 3.671, 7.44], [1.6, 7.091, 7.634], [-5.155, 7.091, 7.634], [8.354, 7.091, 7.634], [-2.37, 8.015, 7.989], [1.13, 1.45, 7.989], [4.385, 8.015, 7.989], [1.602, 10.656, 8.623], [5.102, 4.09, 8.623], [-1.653, 4.09, 8.623], [-5.605, 4.805, 9.0], [-2.35, 11.371, 9.0], [1.15, 4.805, 9.0], [-0.13, 8.273, 9.226], [-6.884, 8.273, 9.226], [6.625, 8.273, 9.226], [-0.375, 10.483, 9.546], [3.125, 3.917, 9.546], [-3.63, 3.917, 9.546], [-0.157, 12.528, 9.634], [3.343, 5.962, 9.634], [-3.412, 5.962, 9.634], [1.375, 6.855, 9.808], [-5.38, 6.855, 9.808], [8.13, 6.855, 9.808], [-2.111, 7.52, 9.969], [1.389, 0.954, 9.969], [4.644, 7.52, 9.969], [2.682, 8.418, 10.145], [-4.085, 8.412, 10.129], [-0.577, 1.854, 10.117], [2.892, 10.456, 10.241], [-3.871, 10.443, 10.247], [-0.352, 3.874, 10.224], [-7.38, 6.108, 10.575], [6.187, 6.104, 10.56], [-0.605, 6.08, 10.518], [-1.896, 9.546, 10.78], [1.618, 2.99, 10.774], [4.871, 9.532, 10.779], [0.95, 10.325, 11.102], [4.455, 3.785, 11.137], [-2.315, 3.764, 11.113], [-5.191, 6.384, 11.816], [8.373, 6.507, 11.874], [1.564, 6.387, 11.812], [-2.356, 7.208, 12.151], [-9.122, 7.33, 12.24], [4.439, 7.195, 12.167], [3.16, 10.711, 12.361], [-3.602, 10.722, 12.368], [-0.132, 4.096, 12.356], [-7.141, 6.363, 12.733], [6.444, 6.335, 12.709], [-0.406, 6.316, 12.669], [-0.224, 8.362, 12.812], [-6.942, 8.414, 12.87], [6.549, 8.368, 12.954], [-2.165, 9.247, 12.974], [1.381, 2.774, 13.001], [4.562, 9.239, 12.931], [1.161, 9.89, 13.071], [4.707, 3.364, 13.154], [-2.127, 3.386, 13.092], [-0.849, 10.819, 13.229], [2.695, 4.298, 13.196], [-4.138, 4.239, 13.207], [-3.862, 6.281, 13.368], [9.714, 6.28, 13.481], [2.891, 6.353, 13.37], [2.617, 8.469, 13.464], [-4.093, 8.498, 13.51], [-0.678, 2.009, 13.848], [1.373, 11.881, 13.736], [4.955, 5.397, 13.941], [-1.911, 5.332, 13.84], [-5.775, 6.481, 14.407], [7.696, 5.983, 14.413], [0.806, 6.229, 14.347], [4.999, 18.42, 15.787], [2.39, 19.034, 16.233], [1.533, 14.833, 16.033], [-0.298, 19.717, 15.921], [-1.123, 15.411, 15.731], [-2.378, 24.448, 15.806], [-3.091, 20.296, 16.098], [-4.067, 16.035, 15.99], [-5.97, 20.816, 15.837], [3.278, 23.232, 16.085], [0.384, 23.854, 16.068], [6.961, 20.298, 16.041], [4.111, 20.876, 16.037], [3.358, 16.55, 16.083], [1.429, 21.62, 16.067], [0.666, 17.171, 16.111], [-0.244, 13.07, 16.216], [-1.411, 22.068, 16.007], [-2.226, 17.806, 15.85], [-4.156, 22.63, 16.001], [-4.899, 18.464, 16.096], [-7.83, 18.996, 16.172], [5.551, 20.526, 17.96], [2.785, 21.131, 18.022], [1.958, 16.896, 18.041], [0.014, 21.738, 17.984], [-0.843, 17.513, 17.912], [8.285, 19.919, 18.016], [-2.761, 22.319, 17.995], [-3.545, 18.116, 17.967], [4.74, 16.328, 17.989], [-6.341, 18.731, 18.011], [-9.13, 19.316, 18.083], [6.504, 18.148, 17.885], [3.834, 18.678, 18.048], [-7.311, 21.075, 17.993], [0.929, 19.304, 18.019], [0.098, 15.106, 18.017], [-1.023, 24.135, 18.0], [-1.74, 19.905, 18.011], [-2.605, 15.707, 17.933], [-4.588, 20.555, 17.959], [-5.366, 16.354, 18.069], [1.836, 23.538, 18.035], [5.146, 18.413, 20.003], [2.372, 19.01, 20.003], [1.529, 14.832, 20.003], [-0.402, 19.607, 20.003], [-1.246, 15.429, 20.003], [-2.334, 24.382, 20.003], [-3.177, 20.204, 20.003], [-4.02, 16.026, 20.003], [-5.951, 20.801, 20.003], [3.215, 23.188, 20.003], [0.441, 23.785, 20.003], [6.955, 20.204, 20.003], [4.181, 20.801, 20.003], [3.338, 16.623, 20.003], [1.406, 21.398, 20.003], [0.563, 17.22, 20.003], [-0.28, 13.041, 20.003], [-1.368, 21.995, 20.003], [-2.211, 17.816, 20.003], [-4.142, 22.591, 20.003], [-4.986, 18.413, 20.003], [-7.76, 19.01, 20.003], [5.568, 20.502, 22.024], [2.794, 21.099, 22.024], [1.95, 16.921, 22.024], [0.019, 21.696, 22.024], [-0.824, 17.518, 22.024], [8.342, 19.906, 22.024], [-2.755, 22.293, 22.024], [-3.598, 18.115, 22.024], [4.725, 16.324, 22.024], [-6.373, 18.712, 22.024], [-9.147, 19.309, 22.024], [6.534, 18.115, 22.024], [3.759, 18.712, 22.024], [-7.338, 21.099, 22.024], [0.985, 19.308, 22.024], [0.142, 15.13, 22.024], [-0.947, 24.084, 22.024], [-1.79, 19.905, 22.024], [-2.633, 15.727, 22.024], [-4.564, 20.502, 22.024], [-5.407, 16.324, 22.024], [1.828, 23.487, 22.024]]}, "run_times": ["search of a film's placings with PET-MAD (196 atoms): 125 s on 16 vCPUs (Intel Xeon).", "r²SCAN+rVV10 relaxation of a slab, 5 runs (88 to 196 atoms): 95 to 1,022 s each on 16 vCPUs (AMD EPYC, Intel Xeon).", "r²SCAN+rVV10 levels of a slab (196 atoms): 497 s on 16 vCPUs (Intel Xeon)."]}